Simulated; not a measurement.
{"formula": "BaSr2SnSe4", "space_group": "Imma", "property": "phonon spectrum", "method": {"name": "harmonic phonons by finite displacements in r²SCAN+rVV10", "program": "Our DFT code for the forces and phonopy 4.13 for the dynamical matrices, with our own scripts for the force constants, their interpolation and the sums", "known_error": "In our tests of r²SCAN, 11 of 136 crystals with a measured structure had an imaginary mode, and in 7 crystals whose lowest mode was at 20i to 73i cm⁻¹, VASP's lay within 9 cm⁻¹ of it. Those tests had phonopy's usual interpolation, and not this one, which hasn't been tested against measurement. It's least sure for the softest sound waves, which it can make too stiff or too soft, above all in layers, chains or molecules."}, "notes": ["The force constants are from frozen waves at 5 distinct wavevectors, on a superlattice that is at least 17 Å across.", "The LO–TO splitting is from Born charges and ε∞ found by perturbation theory in our DFT code with r²SCAN.", "The optical frequencies at Γ are without the shift of the longitudinal modes.", "The zone's boundary is listed only where a wave doubles the cell.", "A negative frequency is an imaginary one.", "Wavevectors q are in the reciprocal axes of the conventional cell.", "The values leave out spin–orbit coupling.", "The remaining notes are on the crystal's structure and ground state.", "The gap in r²SCAN+rVV10 is typically 20 to 30% too narrow, by our tests."], "caution": "Some of these results are doubtful; see the notes after them.", "structure": {"cell": {"a": 8.906, "b": 8.899, "c": 12.582}, "sites": [["Ba", "4a", 0, 0, 0], ["Sr", "4b", 0, 0, 0.5], ["Sr", "4c", 0.25, 0.25, 0.25], ["Sn", "4d", 0.25, 0.25, 0.75], ["Se", "8h", 0, 0.0034, 0.7452], ["Se", "8i", 0.2402, 0.25, 0.5017]], "relaxed_in": "r²SCAN+rVV10", "starting_structure": "a calculated one from the Alexandria database"}, "values": {"has_imaginary_modes": true, "most_imaginary_frequency_cm-1": -46, "most_imaginary_at": "q = (0, 0, 1)", "highest_frequency_cm-1": 194, "optical_frequencies_at_gamma_cm-1": [-41, -30, 40, 41, 52, 56, 57, 57, 57, 59, 68, 73, 88, 88, 92, 96, 98, 98, 99, 101, 103, 104, 106, 107, 108, 108, 109, 129, 129, 130, 132, 132, 133, 144, 145, 148, 151, 152, 156, 156, 157, 158, 158, 159, 160], "highest_longitudinal_frequency_at_gamma_cm-1": 194, "frequencies_at_zone_boundary_cm-1": {"q = (0, 0, 1)": [-46, -36, 38, 39, 40, 44, 50, 52, 60, 62, 65, 67, 73, 77, 78, 79, 81, 84, 95, 98, 100, 103, 105, 108, 108, 109, 116, 116, 116, 117, 120, 122, 127, 130, 130, 141, 142, 144, 147, 150, 155, 156, 157, 157, 157, 157, 160, 162], "q = (0, 1/2, 1/2)": [-34, -21, 34, 51, 54, 59, 60, 65, 66, 70, 74, 75, 76, 77, 77, 78, 80, 84, 86, 88, 94, 96, 97, 100, 102, 104, 106, 109, 117, 118, 120, 123, 129, 130, 132, 139, 140, 142, 142, 145, 154, 155, 155, 156, 159, 160, 182, 187], "q = (1/2, 0, 1/2)": [29, 31, 32, 36, 60, 62, 63, 64, 66, 66, 67, 72, 74, 76, 78, 80, 81, 83, 86, 88, 96, 97, 98, 99, 100, 104, 107, 109, 115, 118, 122, 123, 125, 128, 136, 139, 142, 142, 144, 147, 149, 153, 156, 156, 159, 163, 180, 188], "q = (1/2, 1/2, 0)": [37, 37, 41, 41, 42, 42, 45, 45, 50, 50, 64, 64, 67, 67, 76, 76, 79, 79, 97, 97, 105, 105, 106, 106, 109, 109, 116, 116, 117, 117, 125, 125, 129, 129, 132, 132, 142, 142, 152, 152, 154, 154, 157, 157, 158, 158, 160, 160]}, "dispersion_cm-1": {"(ζ, 0, 0)": {"ζ = 0": [-41, 0, 0, 0, 37, 41, 52, 54, 56, 57, 57, 57, 63, 68, 73, 88, 88, 92, 96, 98, 98, 99, 101, 103, 104, 106, 107, 108, 108, 127, 129, 129, 130, 132, 132, 133, 145, 148, 151, 152, 153, 156, 156, 157, 157, 158, 160, 192], "ζ = 1/2*": [28, 35, 41, 41, 41, 48, 56, 60, 63, 64, 69, 70, 75, 76, 77, 80, 81, 86, 88, 88, 90, 91, 99, 102, 107, 109, 111, 113, 118, 120, 121, 122, 126, 131, 136, 138, 138, 140, 145, 149, 151, 153, 157, 157, 158, 161, 173, 185], "ζ = 1": [-46, -36, 38, 39, 40, 44, 50, 52, 60, 62, 65, 67, 73, 77, 78, 79, 81, 84, 95, 98, 100, 103, 105, 108, 108, 109, 116, 116, 116, 117, 120, 122, 127, 130, 130, 141, 142, 144, 147, 150, 155, 156, 157, 157, 157, 157, 160, 162]}, "(0, ζ, 0)": {"ζ = 0": [-41, -30, 0, 0, 0, 40, 41, 53, 56, 57, 57, 57, 59, 68, 86, 88, 88, 92, 96, 98, 98, 99, 101, 103, 106, 107, 108, 108, 109, 123, 129, 129, 130, 132, 132, 133, 144, 147, 148, 152, 156, 156, 157, 157, 158, 159, 160, 193], "ζ = 1/2*": [-27, -24, 35, 40, 41, 57, 58, 59, 63, 68, 69, 71, 76, 77, 77, 80, 82, 86, 87, 88, 92, 92, 101, 102, 105, 108, 111, 116, 117, 117, 118, 123, 127, 134, 136, 139, 139, 139, 140, 152, 154, 154, 155, 155, 158, 160, 175, 185], "ζ = 1": [-46, -36, 38, 39, 40, 44, 50, 52, 60, 62, 65, 67, 73, 77, 78, 79, 81, 84, 95, 98, 100, 103, 105, 108, 108, 109, 116, 116, 116, 117, 120, 122, 127, 130, 130, 141, 142, 144, 147, 150, 155, 156, 157, 157, 157, 157, 160, 162]}, "(0, 0, ζ)": {"ζ = 0": [-41, -30, 0, 0, 0, 40, 52, 56, 56, 57, 57, 59, 67, 73, 74, 88, 88, 94, 96, 98, 98, 99, 101, 103, 104, 106, 107, 108, 109, 129, 129, 129, 130, 132, 132, 133, 144, 145, 149, 151, 153, 156, 156, 157, 157, 159, 159, 194], "ζ = 1/2*": [-43, -31, 25, 25, 47, 51, 53, 56, 60, 64, 67, 69, 74, 79, 81, 82, 84, 85, 86, 94, 95, 97, 99, 101, 104, 109, 110, 112, 117, 123, 126, 127, 129, 129, 129, 134, 141, 143, 144, 151, 151, 153, 157, 158, 159, 164, 165, 186], "ζ = 1": [-46, -36, 38, 39, 40, 44, 50, 52, 60, 62, 65, 67, 73, 77, 78, 79, 81, 84, 95, 98, 100, 103, 105, 108, 108, 109, 116, 116, 116, 117, 120, 122, 127, 130, 130, 141, 142, 144, 147, 150, 155, 156, 157, 157, 157, 157, 160, 162]}}, "density_of_states": {"bin_width_cm-1": 10, "percent_of_modes": [0, 1, 1, 3, 5, 6, 7, 8, 8, 7, 8, 8, 6, 8, 6, 11, 3, 2, 1, 0], "percent_imaginary": 2.1}, "mean_frequency_cm-1": null, "zero_point_energy_meV_per_atom": null, "vibrational_entropy_J_per_K_mol_atoms": null, "isochoric_heat_capacity_J_per_K_mol_atoms": null}, "ground_state": {"method": "r²SCAN+rVV10", "program": "our DFT code", "energy_above_hull_meV_per_atom": 69, "magnetic_order": "none"}, "notes_on_the_results": {"notes": ["For the interpolation, each force constant, apart from the dipoles' part, which is summed by Ewald's method, is shared among its pair's periodic images, with weights that fall as the seventh power of their distance, and the shares are then adjusted to meet Born and Huang's conditions of rotational invariance and zero stress. That leaves the modes at the superlattice's own wavevectors as they were calculated.", "There are imaginary modes at 3 of the 5 wavevectors that were calculated. The lowest calculated mode is 46i cm⁻¹ at the zone-boundary point q = (0, 0, 1). It has 68% of its kinetic energy on Sn and 29% on Se. Sn moves furthest. So the crystal would distort at 0 K, unless zero-point motion prevents it. Heat can make such a structure stable, which harmonic phonons can't show.", "The sums over the modes don't count as values, since they need every mode to be real. With every imaginary mode, which is 2.1% of all, taken as a real one of the same size, the sums over the zone give a mean frequency of 103 cm⁻¹, a zero-point energy of 19.2 meV per atom, and at 298 K an entropy of 45.3 and a heat capacity of 24.4 J/(K·mol of atoms).", "The dispersion's lines are in the reciprocal axes of the conventional cell, and run from Γ up to the wave that doubles the primitive cell. A point with * is interpolated, which is least sure for the lowest branches, and can make a real mode imaginary, or an imaginary one real. At ζ = 0 the longitudinal modes have their shift for that direction."]}, "run_times": {"this_property": ["Our DFT code, r²SCAN+rVV10 single point (16 atoms, 4×4×4 k-mesh): 39 s on 4 vCPUs (Intel Xeon).", "Our DFT code, r²SCAN+rVV10 single point, 72 runs: from 22 s (16 atoms, 4×4×4 k-mesh) to 2.1 min (32 atoms, 32 k-points) on 16 vCPUs, summing to 71 min.", "Our DFT code, r²SCAN DFPT permittivity and Born charges with their ground state (16 atoms, 3×3×3 k-mesh, further k-points of its own for the field's response): 59 s on 16 vCPUs (Intel Xeon).", "phonopy, phonon spectrum and thermal properties from given force constants (16 atoms): 4 s on 4 vCPUs (AMD EPYC).", "phonopy, phonon spectrum and thermal properties from given force constants (16 atoms): 26 s on 1 vCPU (Intel Xeon).", "phonopy, phonon density of states from given force constants (16 atoms): 8 s on 1 vCPU (Intel Xeon).", "phonopy, phonon dispersion from given force constants (16 atoms): 1 s on 1 vCPU (Intel Xeon).", "Together these used 19 vCPU-hours."]}}